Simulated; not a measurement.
{"formula": "BaCr2Se4", "space_group": "Pmmn", "property": "relaxed structure and formation energy", "method": {"name": "r²SCAN+rVV10", "program": "dft"}, "notes": ["A learned potential took the relaxation's first steps, and DFT finished it. No distortion of lower symmetry was looked for, except any that an order of spins or orbitals brings, so the crystal may be unstable against one.", "The hull is built from a list of measured and predicted phases of these elements, in the same method. Most of those were relaxed by a learned potential and then loosely by DFT, which in a few left the potential's cell as it was.", "In our tests the cohesive energies of 22 transition metals missed by 0.4 eV per atom on average, and a compound carries its elements' errors in proportion.", "A label such as Ba1 counts that element's sites, in the structure's order.", "The formation energy is relative to bcc Ba, antiferromagnetic bcc Cr and trigonal Se.", "Our list of phases has no other structure of this formula, so none was compared.", "Without a U, the gap in r²SCAN+rVV10 of a compound with moments on an open d shell can be several times too narrow.", "r²SCAN+rVV10 can choose the wrong magnetic order, or give one to a crystal that really has none."], "caution": "Some of these results are doubtful; see the notes after them.", "structure": {"origin_choice": 2, "cell": {"a": 7.454, "b": 14.934, "c": 6.47}, "sites": [["Ba", "2a", 0.25, 0.25, 0.1408], ["Ba", "2b", 0.25, 0.75, 0.4743], ["Cr", "4c", 0, 0, 0], ["Cr", "4e", 0.25, 0.0008, 0.4958], ["Se", "4e", 0.25, 0.0914, 0.8238], ["Se", "4e", 0.25, 0.5908, 0.1588], ["Se", "8g", 0.0004, 0.5924, 0.6664]], "relaxed_in": "r²SCAN+rVV10", "before_relaxation": {"source": "a guess, made by putting other elements into another crystal's structure, and relaxing or resizing it with learned potentials", "space_group": "Pmmn", "origin_choice": 2, "cell": {"a": 7.531, "b": 15.03, "c": 6.531}, "sites": [["Ba", "2a", 0.25, 0.25, 0.1387], ["Ba", "2b", 0.25, 0.75, 0.4667], ["Cr", "4c", 0, 0, 0], ["Cr", "4e", 0.25, 0.0025, 0.4955], ["Se", "4e", 0.25, 0.0907, 0.8254], ["Se", "4e", 0.25, 0.5891, 0.1597], ["Se", "8g", 0.0015, 0.5925, 0.6662]]}}, "values": {"formation_energy_eV_per_atom": -1.29, "energy_above_hull_meV_per_atom": 0, "cohesive_energy_eV_per_atom": 4.22, "band_gap_eV": 1.31, "gap_is_direct": false, "least_direct_gap_eV": 1.34, "density_g_per_cm3": 5.14, "volume_Å3_per_atom": 25.72, "magnetic_order": "antiferromagnetic", "kind_of_order_is_decided_in_this_method": false, "net_moment_μB_per_formula_unit": 0.0, "dimensions_of_bonding": 3, "is_polar": false, "nearest_neighbours_Å": {"Cr–Se": 2.52, "Ba–Se": 3.13}, "neighbours": {"Ba1 and Ba2": "6 Se at 3.13 to 3.25 Å [distorted BaSe₆ trigonal prism]", "Cr1 and Cr2": "6 Se at 2.52 to 2.58 Å [CrSe₆ octahedron, angles 85 to 95°]", "Se1 and Se2": "3 Cr at 2.52 to 2.58 Å and 1 Ba at 3.13 Å", "Se3": "3 Cr (1 at 2.54, 1 at 2.56 and 1 at 2.57 Å) and 2 Ba at 3.25 Å"}, "shortest_distances_of_other_pairs_Å": {"Cr–Cr": 3.71, "Ba–Cr": 3.75}, "lowest_mixture_of_other_formulas": [{"formula": "Cr2Se3", "space_group": "R-3", "share_of_atoms": 0.714, "formation_energy_eV_per_atom": -0.834, "structure_is_from": "the Materials Project"}, {"formula": "BaSe", "space_group": "Fm-3m", "share_of_atoms": 0.286, "formation_energy_eV_per_atom": -2.395, "structure_is_from": "the Materials Project"}], "energy_above_that_mixture_meV_per_atom": -10}, "notes_on_the_results": {"notes": ["Through its 6 Se, Ba1 shares edges with 2 Ba and 6 Cr, and corners with 6 Cr. Through its 6 Se, Ba2 shares faces with 2 Cr, edges with 2 Ba, and corners with 12 Cr. Through its 6 Se, Cr1 shares edges with 2 Ba and 6 Cr, and corners with 4 Ba. Through its 6 Se, Cr2 shares a face with 1 Ba, edges with 1 Ba and 6 Cr, and corners with 5 Ba.", "The relaxed crystal is itself among the listed phases, one built by analogy with a form of BaCr₂O₄.", "The magnetic order is undecided, since the lowest states are too close to rank with confidence.", "The gap depends on the order: in r²SCAN+rVV10 and on the same k-points, another state, with a net moment of 6.0 μB per formula unit, has a gap that is 0.22 eV narrower.", "The band gap is indirect, from Γ to a point near k = (0.44, 0.23, 0.26). The least direct gap lies at Γ. Here k is in the reciprocal axes of the conventional cell."], "on_the_method": {"known_error": "On compounds with a large volume per atom in our tests, it missed measured formation enthalpies by 0.06 eV per atom and volumes by 1.7% on average. Its competing phases and elements may have used any of our builds. Put on one zero, their energies agreed within 0.13 meV per atom in nine of ten, but about one magnetic run in fifty ended in another state."}}, "run_times": {"relaxation_and_ground_state": ["The learned potential PET-OMat, first guess at the structure, which DFT may not use (28 atoms): 11 s on 4 vCPUs (AMD EPYC).", "r²SCAN+rVV10 single point, 47 runs (spin-polarised): from 12 s (28 atoms, 18 k-points, light settings) to 57 s (112 atoms, 4 k-points, light settings) on 16 vCPUs, summing to 16 min.", "r²SCAN+rVV10 single point (28 atoms, 18 k-points, light settings): 26 s on 4 vCPUs (AMD EPYC).", "r²SCAN+rVV10 relaxation (28 atoms, 18 k-points, spin-polarised, 5 steps): 28 s on 16 vCPUs (AMD EPYC).", "r²SCAN+rVV10 single point with band energies, 4 runs (28 atoms, 60 k-points, spin-polarised): from 40 s (bands at 10 k-points) to 59 s (bands at 30 k-points) on 16 vCPUs (AMD EPYC), summing to 3.5 min.", "Together these used 5.3 vCPU-hours."]}}